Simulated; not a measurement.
{"material": "amorphous SiO₂/largely crystalline HfO₂ with an oxide layer of 75% Y and 25% P", "family": "dipole layers between amorphous silica and largely crystalline hafnia", "design": {"dopant": "P", "codopant": "Y", "share": 75}, "added_cations_1e14_per_cm2": {"P": 1.81, "Y": 5.44}, "method": "Learned potentials made this structure. NEP89 quenched the two films, and PET-MAD relaxed them, and then, with every mass set to 25 u, melted the middle of the stack at 5000 K, held it at 3200 K for 4.5 ps, cooled it to 1400 K in 9 ps and then to 100 K, and relaxed it. r²SCAN at 500 eV (PAW, Γ point, dipole correction) then relaxed it for up to 12 steps, towards 0.12 eV/Å. Atoms tagged 0 stayed where the potentials put them, and those tagged 2 moved as one body. The undoped stacks' and crystalline oxides' values were calculated beforehand in the DFT code, with the same PAW files. A threshold shift is the vacuum step of a blank, which is the same stack with a layer of HfO₂, less this stack's. In trials with P alone, no chain of bonds joined the silica to the hafnia in 3 of 16 cells. The shift of such a cell is that of two separate faces with the oxide between them, and not of a bonded gate stack.", "check_against_measurements": "This method missed its check: for six elements, differences between mean shifts were 0.32 V off, where 0.25 was allowed and predicting no change gives 0.44. That supports a large change's direction, and not its size. The other quantities are unchecked. No measured shift was compared for P. Measured with Y alone, in other stacks: −0.14 V for 0.1 nm of its oxide, and −0.22 V for 0.7 nm (Zheng et al., IEEE Transactions on Electron Devices, 2022).", "limits": "There is no silicon channel, gate metal or fixed charge, and the layer was put at the interface by hand. The potentials have no explicit long-range electrostatics. PET-MAD's energies favour large dipoles more than r²SCAN's do, so it probably exaggerates differences between layers. The slab's free faces can set its gap. The melt's height is fixed by an assumed volume for each oxide, which the added thickness mostly repeats.", "note": "This is one small glass. Its step scatters from glass to glass by 0.6 to 1.2 V, depending on the layer, so only the mean of many is a prediction. A state's shares are as the DFT code divides it among the atoms, and another division would give other shares.", "zero_of_the_shifts": "The blank only adds HfO₂ to HfO₂, which should shift nothing, yet its vacuum step lies 0.26 ± 0.05 V from that of the stack with no layer, for an unknown cause. So the zero of these shifts is unsure by about that much, and those from the blank were mostly more negative than the measured ones.", "threshold_shift_of_all_cells_V": {"mean": -0.339, "standard_error": 0.076, "cells": 128, "mean_from_the_stack_with_no_layer": -0.074}, "r2SCAN": {"vacuum_step_hafnia_less_silica_eV": -1.879, "slab_gap_eV": 4.253, "highest_filled_state_shares": {"Si": 0.03, "O": 0.96, "Hf": 0.0, "Y": 0.0, "P": 0.0}, "lowest_empty_state_shares": {"Si": 0.0, "O": 0.39, "Hf": 0.61, "Y": 0.0, "P": 0.0}, "threshold_shift_V": 0.506, "largest_force_left_eV_per_angstrom": 0.088, "dopants": {"P": {"effective_coordination_number": 3.97, "oxygen_bond_angstrom": 1.534, "share_of_its_oxygens_on_Si": 0.0, "share_of_its_oxygens_on_Hf": 0.62}, "Y": {"effective_coordination_number": 5.25, "oxygen_bond_angstrom": 2.268, "share_of_its_oxygens_on_Si": 0.46, "share_of_its_oxygens_on_Hf": 0.54}}, "Si_O_Si_bridges": 43, "oxygens_on_one_Si": 11, "O_O_bonds": 0}, "structure_from_the_learned_potentials": {"cell_angstrom": [10.5, 10.5, 29.0], "elements": "Si Si Si O Si O Si O O O O Si Si Si Si O O Si O Si Si O O Si O Si O O Si O O Si O Si O Si Si O Si Si Si O O O O O O O O Si O O O O Si O O O O O O O O O O O O O O O O O O Hf Hf O O O O O O O O O Hf O O O O O O O O Hf O O O Hf O Hf O O Hf O Hf Hf Hf O O O Hf O O Hf Hf O O Hf O O Hf Hf O O O Hf Hf O O Hf Hf O Hf O O O O Hf Hf O O Hf O O O O O O O Y O Y Y O O O O P Y P O Y O Y O O", "tags": "1011110001110111010111011010011010000100011100000101010010010000010101112111121121112221222121112212112211222222221122221121211112112121121212211111111111111111111111", "positions_angstrom": [[2.88, 7.797, 12.401], [4.583, 10.281, 6.033], [4.509, 6.161, 10.447], [2.444, 8.996, 11.392], [7.185, 8.851, 14.171], [8.219, 4.127, 10.025], [7.96, 3.932, 8.418], [3.571, 0.845, 5.275], [2.392, 4.998, 7.537], [3.891, 5.588, 14.641], [5.666, 6.871, 9.526], [9.103, 8.18, 12.066], [2.43, 1.911, 5.792], [2.732, 2.32, 12.618], [4.696, 3.038, 10.402], [2.903, 0.357, 9.522], [4.439, 0.126, 7.636], [9.69, 7.479, 14.965], [9.932, 1.533, 7.291], [7.184, 4.195, 11.284], [9.692, 0.629, 11.091], [4.311, 7.02, 11.904], [4.771, 2.489, 8.813], [1.774, 9.969, 10.262], [6.178, 2.923, 11.055], [3.667, 1.329, 8.437], [3.136, 6.61, 9.621], [2.744, 3.464, 5.364], [8.448, 7.494, 6.59], [5.765, 8.11, 14.378], [0.797, 0.607, 10.874], [3.612, 7.319, 6.32], [1.882, 6.516, 12.45], [7.721, 10.218, 5.851], [0.664, 5.128, 5.671], [2.115, 6.365, 8.368], [6.062, 6.389, 8.058], [7.914, 4.375, 12.728], [2.249, 4.91, 5.912], [8.604, 1.15, 8.145], [9.87, 1.815, 5.687], [4.126, 4.544, 10.429], [0.752, 9.002, 9.401], [9.378, 7.474, 10.631], [9.361, 3.34, 5.35], [0.924, 1.578, 5.222], [7.606, 2.42, 7.96], [9.434, 7.773, 7.867], [8.337, 8.736, 5.549], [10.274, 7.701, 9.246], [4.711, 6.505, 7.198], [3.687, 2.135, 11.305], [7.852, 10.403, 7.464], [9.362, 9.731, 11.858], [9.651, 4.77, 6.093], [9.295, 4.494, 7.666], [0.655, 6.369, 9.043], [6.132, 10.405, 5.506], [3.072, 6.178, 5.264], [6.171, 5.471, 11.379], [4.128, 8.732, 5.734], [7.008, 7.414, 7.283], [8.808, 6.131, 5.759], [6.715, 4.896, 8.048], [2.352, 7.602, 7.329], [9.234, 1.802, 12.031], [8.712, 0.802, 5.108], [3.819, 1.179, 15.683], [2.51, 1.845, 7.419], [8.942, 0.74, 9.655], [7.574, 8.031, 12.715], [9.347, 6.0, 15.55], [8.641, 1.82, 23.819], [10.189, 4.237, 16.375], [8.244, 10.232, 19.81], [0.744, 4.492, 14.597], [7.146, 8.559, 19.888], [8.611, 3.571, 21.864], [6.362, 2.463, 16.536], [3.617, 3.247, 13.694], [0.956, 8.806, 23.892], [4.445, 8.848, 20.109], [7.133, 0.698, 18.479], [7.103, 6.107, 19.047], [4.765, 5.309, 22.349], [8.644, 8.813, 23.828], [8.608, 0.06, 21.872], [10.484, 3.059, 18.022], [5.885, 3.562, 22.052], [3.395, 1.813, 23.831], [8.614, 7.071, 21.863], [4.648, 1.848, 20.22], [0.641, 7.065, 22.063], [3.406, 3.673, 19.756], [8.157, 8.062, 15.297], [6.344, 5.387, 15.568], [3.396, 8.804, 23.819], [7.355, 7.062, 23.445], [9.431, 10.403, 18.111], [10.021, 5.317, 22.35], [4.384, 0.557, 18.051], [1.171, 7.244, 18.584], [7.349, 3.566, 23.445], [3.362, 7.042, 21.871], [8.689, 7.117, 19.772], [3.358, 0.057, 19.785], [10.021, 8.812, 22.362], [3.355, 0.066, 21.874], [3.356, 3.553, 21.865], [3.394, 5.3, 23.825], [10.021, 1.814, 22.357], [0.954, 1.815, 23.887], [0.951, 5.314, 23.883], [7.352, 0.064, 23.453], [5.322, 7.111, 19.326], [4.656, 5.316, 20.189], [0.633, 3.564, 22.066], [2.106, 0.06, 23.462], [6.205, 8.81, 23.876], [0.634, 0.062, 22.079], [9.003, 3.639, 19.511], [2.295, 4.93, 13.529], [6.2, 5.313, 23.874], [2.21, 1.937, 19.532], [8.641, 5.321, 23.816], [7.554, 6.304, 16.934], [5.878, 2.224, 18.517], [0.346, 8.336, 15.734], [9.064, 7.61, 17.82], [2.104, 7.056, 23.456], [0.246, 8.871, 17.765], [1.621, 9.912, 19.086], [4.764, 1.814, 22.354], [9.784, 8.836, 20.168], [6.202, 1.819, 23.878], [0.947, 0.26, 16.761], [3.476, 6.55, 17.964], [4.772, 8.808, 22.352], [0.607, 1.241, 18.544], [5.88, 0.063, 22.068], [9.307, 2.704, 15.382], [2.105, 3.56, 23.453], [5.887, 7.058, 22.054], [9.697, 5.367, 20.221], [1.485, 5.348, 16.957], [4.279, 3.496, 17.935], [1.531, 3.422, 12.319], [2.132, 1.024, 13.309], [5.863, 10.205, 16.234], [4.272, 7.396, 15.842], [3.484, 9.374, 16.467], [9.787, 3.307, 13.279], [7.84, 0.934, 16.172], [8.63, 4.679, 17.62], [7.596, 10.369, 14.266], [9.699, 1.702, 20.116], [9.958, 7.597, 13.355], [4.454, 0.093, 16.561], [4.708, 3.589, 15.712], [2.02, 6.038, 18.214], [2.993, 8.388, 13.914], [1.997, 10.164, 14.894], [7.124, 3.292, 19.506], [6.132, 6.124, 13.404], [5.832, 7.43, 17.4], [1.978, 5.013, 19.36]]}, "structure_after_r2SCAN": {"cell_angstrom": [10.5, 10.5, 29.0], "elements": "Si Si Si O Si O Si O O O O Si Si Si Si O O Si O Si Si O O Si O Si O O Si O O Si O Si O Si Si O Si Si Si O O O O O O O O Si O O O O Si O O O O O O O O O O O O O O O O O O Hf Hf O O O O O O O O O Hf O O O O O O O O Hf O O O Hf O Hf O O Hf O Hf Hf Hf O O O Hf O O Hf Hf O O Hf O O Hf Hf O O O Hf Hf O O Hf Hf O Hf O O O O Hf Hf O O Hf O O O O O O O Y O Y Y O O O O P Y P O Y O Y O O", "tags": "1011110001110111010111011010011010000100011100000101010010010000010101112111121121112221222121112212112211222222221122221121211112112121121212211111111111111111111111", "positions_angstrom": [[2.896, 7.942, 12.338], [4.583, 10.281, 6.033], [4.52, 6.209, 10.422], [2.435, 9.15, 11.378], [7.218, 9.11, 14.034], [8.206, 4.158, 10.023], [7.96, 3.932, 8.418], [3.571, 0.845, 5.275], [2.392, 4.998, 7.537], [3.965, 5.784, 14.48], [5.671, 6.926, 9.504], [9.15, 8.334, 11.989], [2.43, 1.911, 5.792], [2.699, 2.505, 12.511], [4.696, 3.077, 10.371], [2.94, 0.37, 9.516], [4.439, 0.126, 7.636], [9.74, 7.757, 14.864], [9.932, 1.533, 7.291], [7.159, 4.26, 11.269], [9.728, 0.765, 11.053], [4.312, 7.133, 11.849], [4.771, 2.489, 8.813], [1.754, 10.053, 10.211], [6.16, 2.981, 11.07], [3.667, 1.329, 8.437], [3.136, 6.642, 9.61], [2.744, 3.464, 5.364], [8.448, 7.494, 6.59], [5.795, 8.383, 14.234], [0.814, 0.757, 10.743], [3.612, 7.319, 6.32], [1.862, 6.7, 12.35], [7.721, 10.218, 5.851], [0.664, 5.128, 5.671], [2.115, 6.365, 8.368], [6.062, 6.389, 8.058], [7.911, 4.504, 12.689], [2.249, 4.91, 5.912], [8.604, 1.15, 8.145], [9.87, 1.815, 5.687], [4.133, 4.589, 10.38], [0.758, 9.056, 9.367], [9.38, 7.575, 10.588], [9.361, 3.34, 5.35], [0.924, 1.578, 5.222], [7.606, 2.42, 7.96], [9.434, 7.773, 7.867], [8.337, 8.736, 5.549], [10.297, 7.744, 9.219], [4.711, 6.505, 7.198], [3.66, 2.184, 11.246], [7.852, 10.403, 7.464], [9.477, 9.872, 11.838], [9.651, 4.77, 6.093], [9.295, 4.494, 7.666], [0.662, 6.396, 9.058], [6.132, 10.405, 5.506], [3.072, 6.178, 5.264], [6.133, 5.533, 11.346], [4.128, 8.732, 5.734], [7.008, 7.414, 7.283], [8.808, 6.131, 5.759], [6.715, 4.896, 8.048], [2.352, 7.602, 7.329], [9.3, 1.952, 11.986], [8.712, 0.802, 5.108], [3.903, 1.441, 15.47], [2.51, 1.845, 7.419], [8.91, 0.785, 9.662], [7.613, 8.236, 12.606], [9.417, 6.282, 15.437], [8.726, 2.217, 23.612], [10.25, 4.534, 16.231], [8.306, 10.609, 19.621], [0.827, 4.692, 14.487], [7.219, 8.933, 19.701], [8.695, 3.968, 21.657], [6.453, 2.768, 16.335], [3.628, 3.426, 13.543], [1.041, 9.203, 23.685], [4.526, 9.242, 19.917], [7.166, 1.026, 18.306], [7.171, 6.463, 18.892], [4.85, 5.705, 22.142], [8.729, 9.209, 23.621], [8.693, 0.456, 21.665], [10.612, 3.442, 17.887], [5.97, 3.959, 21.845], [3.48, 2.21, 23.624], [8.698, 7.467, 21.656], [4.741, 2.232, 20.015], [0.725, 7.462, 21.856], [3.494, 4.052, 19.544], [8.193, 8.322, 15.162], [6.415, 5.684, 15.433], [3.481, 9.2, 23.612], [7.439, 7.458, 23.238], [9.482, 10.792, 17.918], [10.106, 5.713, 22.143], [4.443, 0.909, 17.845], [1.223, 7.614, 18.452], [7.434, 3.963, 23.238], [3.446, 7.439, 21.664], [8.755, 7.484, 19.579], [3.432, 0.442, 19.584], [10.106, 9.208, 22.155], [3.44, 0.462, 21.667], [3.441, 3.95, 21.658], [3.479, 5.696, 23.618], [10.106, 2.211, 22.15], [1.039, 2.211, 23.68], [1.036, 5.711, 23.676], [7.437, 0.46, 23.246], [5.406, 7.5, 19.145], [4.734, 5.695, 19.988], [0.718, 3.961, 21.859], [2.19, 0.457, 23.255], [6.29, 9.206, 23.669], [0.719, 0.458, 21.872], [9.082, 4.012, 19.339], [2.348, 5.123, 13.389], [6.285, 5.71, 23.667], [2.294, 2.313, 19.347], [8.726, 5.717, 23.608], [7.608, 6.622, 16.783], [5.961, 2.577, 18.306], [0.372, 8.666, 15.602], [9.122, 7.958, 17.638], [2.189, 7.453, 23.248], [0.299, 9.24, 17.638], [1.681, 10.293, 18.947], [4.849, 2.21, 22.148], [9.858, 9.222, 19.942], [6.287, 2.216, 23.671], [1.036, 0.574, 16.613], [3.513, 6.919, 17.797], [4.857, 9.204, 22.145], [0.686, 1.606, 18.372], [5.965, 0.46, 21.861], [9.365, 2.975, 15.275], [2.19, 3.957, 23.246], [5.971, 7.455, 21.847], [9.777, 5.752, 20.027], [1.51, 5.743, 16.792], [4.349, 3.839, 17.723], [1.557, 3.648, 12.164], [2.0, 1.281, 13.24], [5.949, 10.501, 16.073], [4.302, 7.626, 15.685], [3.582, 9.651, 16.315], [9.845, 3.52, 13.157], [7.916, 1.213, 16.0], [8.694, 5.001, 17.479], [7.67, 10.617, 14.107], [9.776, 2.064, 19.929], [10.006, 7.758, 13.264], [4.536, 0.38, 16.377], [4.769, 3.817, 15.504], [2.062, 6.411, 18.052], [3.021, 8.538, 13.849], [2.039, 10.382, 14.776], [7.211, 3.625, 19.304], [6.205, 6.363, 13.3], [5.895, 7.759, 17.222], [2.045, 5.373, 19.186]]}, "run_times": ["melt and quench of 2 cells with the learned potential PET-MAD, 64 runs (166 atoms): 2,109 to 5,119 s each on 4 vCPUs (AMD EPYC, Intel Xeon).", "r²SCAN relaxation, 128 runs (166 atoms): 110 to 1,414 s each on 16 vCPUs (AMD EPYC, Intel Xeon).", "HSE06 single point, 4 runs (166 atoms): 738 to 1,141 s each on 16 vCPUs (Intel Xeon)."]}